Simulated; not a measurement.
{"material": "amorphous Hf₆₆Ba₂₃Zr₁₁ oxide", "family": "amorphous high-κ oxides", "design": {"base": "Hf", "second": "Ba", "second_percent": 23, "third": "Zr", "third_percent": 11, "fourth": null, "fourth_percent": 0, "nitrogen": 0}, "nominal_atomic_percent": {"Ba": 8.3, "Hf": 23.83, "O": 63.9, "Zr": 3.97}, "method": "One cell of this glass, which learned potentials quenched from the melt and DFT then relaxed. One cell's values scatter about the glass's. Springs kept the hot anions from pairing. So fast a quench leaves more disorder than a real glass has, and the composition may really crystallise or unmix. VASP then calculated the cells in r²SCAN+rVV10 at one k-point, without spin. A cell counts as relaxed if no force is over 0.15 eV/Å. A learned potential proposes how the ions follow a strain or a field, and directions in which it slides are pinned. That can leave one cell's modulus a fifth too high. The moduli are Voigt's averages, an upper bound. Neighbours are counted within 1.32 times the cation's usual distance to its three nearest anions, and their means are over the cations. The mean bond length averages each kind of bond's median. The formation energy is from the elements' crystals and molecules, whose runs had their own cutoff and k-meshes, with no correction. The electrons' responses are plain r²SCAN's. The spectrum is of independent electrons on a finer mesh, with the empty bands raised by HSE06's shift. Tauc's line is fitted where α is 30,000 to 200,000 per cm, and no gap is given where it ends well below the cells' lowest transitions. The index is at 633 nm, from ε∞ in a finite field, with that spectrum's dispersion.", "check_against_measurements": {"summary": "Against measurements on dense films and bulk glasses of oxides and oxynitrides, this method's mean error, and its root-mean-square error in a change, were: density 1% low and 5% (45 cases); Young's modulus 18% low and 21% (29 cases); index 1% high and 3% (34 cases); dielectric constant κ 3% low and 37% (76 cases); Tauc gap 13% low and 23% (31 cases, and 1 with no value). Over amorphous materials of all sorts, they were 1% high and 2% for 50 bond lengths, and 1% high and 13% for 53 coordination numbers. No formation energy or thermal conductivity was compared.", "properties": {"density": {"bar": "met", "least_change_taken_as_resolved": "12%"}, "Young's modulus": {"bar": "missed, with an error in a change of 21% (23% among films), against a bar of 11% and 64% for predicting no change", "least_change_taken_as_resolved": "26%"}, "refractive index": {"bar": "missed, with an error in a change of 4.1% among films, against a bar of 3.5% and 19% for predicting no change", "least_change_taken_as_resolved": "7%"}, "dielectric constant κ": {"bar": "missed, with an error in a change of 37% (45% among films), against a bar of 15% and 90% for predicting no change", "least_change_taken_as_resolved": "57%"}, "Tauc gap": {"bar": "missed, with an error in a change of 23%, against a bar of 9% and 39% for predicting no change", "least_change_taken_as_resolved": "26%"}, "mean bond length": {"bar": "missed, with an error in a change of 2.7% among films, against a bar of 2% and 22% for predicting no change", "least_change_taken_as_resolved": "4%"}, "mean coordination number": {"bar": "missed, with an error in a change of 13% (15% among films), against a bar of 10% and 69% for predicting no change", "least_change_taken_as_resolved": "17%"}}}, "atoms_in_the_cell": {"Ba": 8, "Hf": 24, "O": 64, "Zr": 4}, "density_g_per_cm3": 7.789, "youngs_modulus_gpa": 109.853, "mean_coordination": 6.389, "mean_bond_length_angstrom": 2.287, "formation_energy_ev_per_atom": -3.644, "static_dielectric_constant": 19.695, "refractive_index": 2.003, "tauc_gap_ev": 5.461, "bulk_modulus_gpa": 101.694, "shear_modulus_gpa": 41.612, "electronic_dielectric_constant": 3.898, "hse06_gap_between_levels_at_gamma_ev": 5.165, "failures": [], "structure_from_the_learned_potential": {"cubic_cell_side_angstrom": 11.31, "positions_angstrom": {"Ba": [[4.363, 2.795, 9.195], [10.629, 10.694, 10.991], [1.954, 6.3, 8.619], [5.854, 1.854, 2.883], [1.998, 7.978, 1.0], [10.088, 5.858, 6.656], [2.548, 3.292, 5.474], [8.183, 10.151, 4.818]], "Hf": [[8.561, 8.567, 8.737], [10.375, 1.478, 5.669], [2.406, 7.652, 4.944], [0.353, 1.985, 2.083], [10.318, 7.567, 3.231], [4.323, 5.773, 3.15], [4.974, 5.517, 6.589], [1.448, 1.147, 7.947], [3.008, 10.078, 9.251], [8.91, 2.752, 0.315], [5.141, 8.878, 2.277], [8.87, 1.426, 8.619], [7.239, 5.029, 9.016], [9.162, 3.96, 3.827], [1.839, 0.109, 4.26], [9.948, 6.019, 11.243], [0.54, 3.517, 10.202], [5.356, 7.434, 10.169], [0.936, 5.252, 2.928], [0.106, 9.265, 6.5], [7.466, 2.977, 6.24], [6.856, 5.481, 1.153], [8.214, 8.64, 1.071], [6.563, 11.065, 9.928]], "O": [[2.379, 5.66, 4.403], [4.614, 10.887, 10.452], [7.009, 7.299, 0.055], [10.196, 2.134, 10.056], [6.124, 4.108, 7.492], [9.899, 1.368, 1.337], [2.411, 4.411, 10.581], [4.238, 7.432, 6.089], [5.717, 5.337, 10.488], [3.445, 4.761, 7.373], [7.048, 9.198, 2.651], [3.402, 1.53, 7.261], [10.088, 8.235, 5.045], [0.018, 1.084, 3.826], [2.49, 0.795, 9.661], [5.052, 4.37, 1.802], [7.919, 3.787, 2.001], [10.942, 3.645, 2.891], [1.0, 7.528, 3.378], [2.733, 5.639, 1.81], [3.785, 7.863, 3.366], [1.386, 10.263, 7.97], [5.987, 6.677, 2.547], [1.945, 10.084, 11.054], [7.941, 4.678, 5.279], [4.286, 10.161, 7.683], [5.912, 2.011, 5.492], [8.589, 10.699, 9.032], [7.607, 8.6, 6.944], [10.711, 1.153, 7.776], [7.601, 10.265, 0.158], [0.025, 6.33, 1.375], [3.513, 8.097, 9.475], [8.73, 6.574, 1.785], [7.592, 1.634, 10.469], [8.495, 1.267, 6.636], [4.557, 8.068, 0.597], [10.425, 3.474, 5.599], [8.536, 2.142, 4.333], [1.231, 3.1, 8.386], [8.365, 3.441, 8.204], [9.532, 8.053, 10.713], [5.718, 10.083, 5.582], [10.353, 8.518, 7.989], [3.64, 0.774, 4.617], [10.521, 3.995, 0.44], [10.447, 5.699, 4.01], [2.048, 3.36, 2.699], [10.431, 10.728, 5.716], [1.472, 2.229, 0.349], [6.208, 0.83, 8.177], [4.898, 4.75, 4.742], [4.314, 10.638, 1.931], [8.451, 6.484, 8.684], [1.143, 7.409, 6.456], [6.357, 9.019, 9.225], [1.768, 0.337, 2.196], [1.763, 9.605, 5.047], [11.139, 5.429, 9.719], [1.199, 1.159, 5.919], [4.217, 2.047, 0.664], [9.925, 9.149, 2.024], [8.228, 4.749, 10.869], [5.773, 6.656, 8.175]], "Zr": [[5.601, 8.731, 7.084], [4.899, 0.503, 6.41], [3.096, 0.339, 0.564], [3.116, 3.721, 0.992]]}}, "structure_relaxed_by_dft": {"cubic_cell_side_angstrom": 11.302, "positions_angstrom": {"Ba": [[4.347, 2.794, 9.174], [10.609, 10.677, 11.029], [1.931, 6.306, 8.604], [5.743, 1.818, 2.903], [2.022, 7.957, 0.974], [10.048, 5.891, 6.641], [2.494, 3.302, 5.483], [8.174, 10.16, 4.836]], "Hf": [[8.557, 8.564, 8.753], [10.382, 1.502, 5.672], [2.406, 7.645, 4.937], [0.376, 2.007, 2.076], [10.322, 7.574, 3.207], [4.321, 5.756, 3.152], [4.958, 5.508, 6.59], [1.447, 1.117, 7.943], [3.013, 10.052, 9.25], [8.897, 2.753, 0.319], [5.139, 8.892, 2.318], [8.867, 1.416, 8.621], [7.218, 5.024, 9.017], [9.176, 3.969, 3.822], [1.824, 0.113, 4.254], [9.922, 6.008, 11.235], [0.522, 3.532, 10.187], [5.355, 7.43, 10.175], [0.936, 5.268, 2.918], [0.11, 9.261, 6.479], [7.466, 2.968, 6.246], [6.836, 5.457, 1.154], [8.197, 8.614, 1.079], [6.555, 11.051, 9.92]], "O": [[2.378, 5.657, 4.388], [4.608, 10.862, 10.45], [7.013, 7.271, 0.039], [10.177, 2.15, 10.059], [6.116, 4.101, 7.476], [9.904, 1.385, 1.348], [2.387, 4.458, 10.563], [4.22, 7.413, 6.084], [5.694, 5.323, 10.493], [3.429, 4.752, 7.38], [7.058, 9.176, 2.67], [3.398, 1.522, 7.252], [10.09, 8.249, 5.029], [0.055, 1.142, 3.831], [2.504, 0.778, 9.652], [5.056, 4.358, 1.807], [7.928, 3.786, 2.013], [10.953, 3.662, 2.894], [1.009, 7.517, 3.361], [2.744, 5.642, 1.805], [3.781, 7.847, 3.367], [1.396, 10.235, 7.958], [5.986, 6.669, 2.544], [1.937, 10.078, 11.051], [7.955, 4.672, 5.285], [4.3, 10.143, 7.69], [5.933, 1.972, 5.488], [8.571, 10.684, 9.04], [7.604, 8.585, 6.94], [10.704, 1.138, 7.788], [7.588, 10.237, 0.154], [0.019, 6.342, 1.363], [3.488, 8.075, 9.518], [8.729, 6.567, 1.763], [7.581, 1.611, 10.479], [8.501, 1.262, 6.64], [4.591, 8.097, 0.621], [10.501, 3.499, 5.597], [8.596, 2.145, 4.364], [1.238, 3.073, 8.392], [8.339, 3.423, 8.208], [9.514, 8.052, 10.697], [5.68, 10.048, 5.547], [10.334, 8.525, 7.968], [3.632, 0.784, 4.6], [10.513, 4.006, 0.451], [10.419, 5.714, 3.99], [2.072, 3.36, 2.684], [10.458, 10.741, 5.667], [1.477, 2.253, 0.325], [6.208, 0.827, 8.172], [4.889, 4.726, 4.748], [4.339, 10.668, 1.938], [8.427, 6.479, 8.686], [1.122, 7.398, 6.436], [6.358, 9.001, 9.22], [1.771, 0.351, 2.186], [1.772, 9.592, 5.03], [11.102, 5.429, 9.693], [1.213, 1.14, 5.926], [4.219, 2.059, 0.63], [9.932, 9.146, 1.985], [8.212, 4.731, 10.862], [5.756, 6.642, 8.178]], "Zr": [[5.603, 8.707, 7.073], [4.881, 0.489, 6.392], [3.094, 0.347, 0.545], [3.116, 3.738, 0.963]]}}, "run_times": ["melt and quench on the learned potential PET-MAD-S 1.6 (with VASP's single points, to correct its pressure), 6 runs (100 to 102 atoms): 7,140 to 11,306 s each on 4 vCPUs (AMD EPYC).", "r²SCAN+rVV10 relaxation in VASP, 6 runs (100 to 102 atoms): 528 to 1,411 s each on 16 vCPUs (AMD EPYC, Intel Xeon).", "r²SCAN response to a field in VASP, 4 runs (100 to 102 atoms): 1,309 to 3,400 s each on 16 vCPUs (AMD EPYC, Intel Xeon).", "r²SCAN+rVV10 force constants in VASP, 4 runs (100 to 102 atoms): 791 to 3,546 s each on 16 vCPUs (AMD EPYC, Intel Xeon).", "r²SCAN+rVV10 elastic constants in VASP, 6 runs (100 to 102 atoms): 1,140 to 2,977 s each on 16 vCPUs (AMD EPYC, Intel Xeon).", "HSE06 levels in VASP, 4 runs (100 to 102 atoms): 313 to 606 s each on 16 vCPUs (AMD EPYC, Intel Xeon).", "r²SCAN optical spectrum in VASP, 4 runs (100 to 102 atoms): 735 to 1,641 s each on 16 vCPUs (AMD EPYC, Intel Xeon)."]}